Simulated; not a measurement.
{"material": "amorphous Ge₃₁Sb₂₃Se₂₅Te₂₁", "family": "selector and phase-change alloys", "design": {"base": "Sb", "second": "Se", "second_percent": 25, "third": "Ge", "third_percent": 31, "fourth": "Te", "fourth_percent": 21}, "nominal_atomic_percent": {"Ge": 31.0, "Sb": 23.0, "Se": 25.0, "Te": 21.0}, "method": "One cell of this glass, which learned potentials quenched from the melt and DFT then relaxed. One cell's values scatter about the glass's. The melts were cooled under a load, which was chosen to bring six trial glasses near their measured densities. So fast a quench leaves more disorder than a real glass has, and the composition may really crystallise or unmix. VASP then calculated the cells in r²SCAN+rVV10 at one k-point, without spin. A cell counts as relaxed if no force is over 0.15 eV/Å. A learned potential proposes how the ions follow a strain or a field, and directions in which it slides are pinned. That can leave one cell's modulus a fifth too high. The moduli are Voigt's averages, an upper bound. Neighbours are counted within 0.4 Å of the sum of their covalent radii but not across four-membered rings, and their means are over the atoms. The mean bond length averages each kind of bond's median. The formation energy is from the elements' crystals and molecules, whose runs had their own cutoff and k-meshes, with no correction. The electrons' responses are plain r²SCAN's. The spectrum is of independent electrons on a finer mesh, with the empty bands raised by HSE06's shift. Tauc's line is fitted where α is 100,000 to 400,000 per cm. The index is at 1550 nm, from that spectrum alone. The index leaves out the defects' absorption, below the Tauc gap or under 0.25 eV in r²SCAN. A nearly gapless cell's index can be a fifth from the others'.", "check_against_measurements": {"summary": "Against measurements on chalcogenide films and glasses, this method's mean error, and its root-mean-square error in a change, were: density 3% low and 4% (32 cases, and 1 with no value); Young's modulus 14% low and 20% (32 cases); index 7% high and 11% (18 cases); dielectric constant κ 4% high and 24% (8 cases, and 2 with no value); Tauc gap 22% low and 29% (27 cases). Over amorphous materials of all sorts, they were 1% high and 2% for 50 bond lengths, and 1% high and 13% for 53 coordination numbers. Between like materials the Tauc gap did no better than predicting no change. There were too few cases to judge dielectric constant κ. No formation energy or thermal conductivity was compared.", "properties": {"density": {"bar": "met", "least_change_taken_as_resolved": "10%"}, "Young's modulus": {"bar": "missed, with an error in a change of 20%, against a bar of 13% and 44% for predicting no change", "least_change_taken_as_resolved": "22%"}, "refractive index": {"bar": "missed, with an error in a change of 11%, against a bar of 3.5% and 22% for predicting no change", "least_change_taken_as_resolved": "13%"}, "mean bond length": {"bar": "missed, with an error in a change of 2.7% among films, against a bar of 2% and 22% for predicting no change", "least_change_taken_as_resolved": "4%"}, "mean coordination number": {"bar": "missed, with an error in a change of 13% (15% among films), against a bar of 10% and 69% for predicting no change", "least_change_taken_as_resolved": "17%"}}, "failed": {"Tauc gap, between like materials": "an error in a change of 29%, against a bar of 9% and 24% for predicting no change"}}, "atoms_in_the_cell": {"Ge": 32, "Sb": 24, "Se": 26, "Te": 22}, "density_g_per_cm3": 5.38, "youngs_modulus_gpa": 27.551, "mean_coordination": 2.962, "mean_bond_length_angstrom": 2.675, "formation_energy_ev_per_atom": -0.02, "static_dielectric_constant": 32.995, "refractive_index": 4.647, "tauc_gap_ev": 0.525, "bulk_modulus_gpa": 20.887, "shear_modulus_gpa": 10.761, "electronic_dielectric_constant": 17.291, "hse06_gap_between_levels_at_gamma_ev": 0.748, "failures": [], "structure_from_the_learned_potential": {"cubic_cell_side_angstrom": 14.493, "positions_angstrom": {"Ge": [[3.669, 3.198, 1.892], [6.365, 6.412, 6.948], [13.407, 4.724, 12.812], [10.364, 0.051, 8.498], [12.276, 10.782, 5.361], [13.784, 8.861, 5.753], [1.794, 11.392, 1.122], [7.095, 1.562, 3.423], [13.021, 6.594, 6.309], [3.248, 6.999, 9.866], [5.21, 11.057, 0.274], [9.933, 3.155, 12.526], [6.227, 7.764, 0.966], [11.262, 5.294, 5.029], [4.526, 3.839, 11.762], [9.487, 4.009, 0.469], [0.879, 7.073, 10.929], [7.609, 1.676, 10.341], [0.731, 2.497, 3.747], [12.187, 4.683, 9.646], [3.778, 1.495, 9.399], [2.142, 7.333, 7.647], [9.166, 2.92, 6.841], [13.908, 11.808, 3.751], [12.03, 12.474, 14.079], [4.399, 10.554, 7.109], [1.491, 4.765, 4.533], [2.723, 6.013, 14.162], [5.646, 7.48, 9.203], [12.624, 4.783, 2.975], [2.14, 13.944, 6.688], [13.556, 8.445, 9.821]], "Sb": [[9.489, 8.623, 13.612], [9.678, 8.346, 6.212], [10.016, 7.838, 1.915], [1.277, 8.935, 3.962], [10.234, 13.111, 11.944], [2.79, 11.962, 11.069], [6.733, 14.069, 7.229], [3.957, 5.275, 3.65], [7.932, 5.857, 1.778], [12.056, 10.552, 10.803], [6.428, 14.401, 14.171], [14.419, 12.665, 10.875], [8.837, 10.564, 7.94], [7.877, 6.407, 10.458], [5.243, 12.74, 3.85], [0.085, 1.586, 8.623], [2.97, 14.296, 12.758], [8.542, 4.769, 4.422], [13.806, 14.104, 2.489], [12.299, 0.361, 10.816], [3.604, 7.708, 1.553], [8.728, 11.153, 0.212], [0.655, 5.139, 7.032], [6.856, 10.062, 2.203]], "Se": [[5.998, 9.833, 8.933], [11.311, 5.641, 11.767], [11.581, 3.339, 6.329], [4.889, 0.335, 5.388], [7.44, 13.668, 2.718], [13.529, 2.78, 2.035], [4.309, 6.238, 12.463], [5.342, 0.46, 11.83], [13.8, 9.889, 2.31], [3.892, 13.005, 0.809], [12.006, 7.032, 8.511], [9.766, 2.473, 9.267], [6.783, 11.72, 13.014], [10.185, 10.236, 4.372], [0.134, 4.788, 10.535], [7.04, 4.025, 11.498], [2.544, 1.268, 2.77], [2.378, 1.943, 7.287], [2.189, 3.735, 0.068], [6.945, 7.861, 13.218], [8.497, 13.453, 9.667], [7.431, 7.617, 5.047], [8.524, 5.737, 7.981], [0.014, 13.476, 8.216], [6.355, 11.271, 5.732], [6.285, 2.013, 8.224]], "Te": [[9.241, 0.256, 5.908], [1.409, 1.652, 11.155], [0.204, 13.027, 14.01], [6.075, 2.665, 0.992], [14.053, 0.708, 5.23], [11.23, 13.088, 2.05], [9.152, 0.624, 13.737], [9.376, 9.279, 10.398], [0.302, 6.254, 2.752], [11.599, 5.715, 0.749], [11.58, 11.599, 7.752], [3.925, 13.2, 8.786], [9.699, 2.558, 2.719], [3.794, 8.031, 5.768], [3.902, 4.569, 9.176], [5.526, 4.132, 5.695], [0.507, 7.343, 13.519], [0.586, 9.579, 7.952], [12.41, 9.867, 13.602], [3.187, 9.632, 13.824], [12.435, 2.021, 13.149], [1.883, 11.634, 4.795]]}}, "structure_relaxed_by_dft": {"cubic_cell_side_angstrom": 14.612, "positions_angstrom": {"Ge": [[3.754, 3.447, 1.954], [6.576, 6.452, 6.927], [13.251, 4.727, 12.791], [10.721, 14.284, 8.314], [12.34, 10.912, 5.418], [13.835, 8.922, 5.742], [1.804, 11.405, 0.954], [6.869, 1.649, 3.256], [13.135, 6.651, 6.418], [3.299, 7.305, 10.079], [5.122, 11.131, 0.164], [10.12, 3.308, 12.678], [6.093, 7.687, 0.817], [11.649, 4.911, 5.329], [4.517, 3.773, 11.723], [8.513, 4.122, 0.585], [0.712, 6.581, 10.641], [7.899, 1.414, 10.623], [0.79, 2.681, 3.717], [11.407, 4.957, 9.657], [4.286, 1.488, 9.354], [2.239, 7.491, 7.744], [9.487, 2.763, 7.029], [14.057, 12.006, 3.918], [12.312, 12.589, 14.149], [4.759, 10.594, 7.178], [1.491, 4.981, 4.522], [2.602, 6.048, 14.142], [5.627, 7.348, 9.092], [12.711, 4.698, 3.032], [2.535, 14.11, 6.709], [13.697, 8.426, 9.857]], "Sb": [[9.4, 8.617, 13.941], [9.752, 8.461, 6.119], [9.784, 7.558, 2.131], [1.23, 9.041, 3.932], [10.572, 13.201, 11.996], [2.77, 12.482, 11.265], [7.014, 14.107, 7.26], [4.03, 5.598, 3.714], [7.402, 5.945, 2.322], [12.22, 10.514, 11.024], [6.542, 14.383, 14.212], [14.548, 12.795, 10.791], [8.983, 10.508, 8.118], [7.792, 6.328, 10.47], [5.329, 12.831, 3.897], [0.45, 1.664, 8.667], [3.05, 0.247, 12.848], [9.017, 4.494, 4.823], [14.008, 14.268, 2.585], [12.451, 0.519, 10.836], [3.435, 7.904, 1.281], [8.686, 11.093, 0.601], [0.745, 5.301, 7.095], [6.477, 10.009, 2.169]], "Se": [[6.381, 9.732, 8.901], [11.067, 5.795, 12.072], [12.0, 3.201, 6.945], [5.084, 0.295, 5.497], [7.422, 13.874, 2.667], [13.717, 2.809, 1.97], [4.453, 6.045, 12.732], [5.506, 0.493, 11.878], [13.972, 10.2, 2.336], [3.881, 13.064, 0.794], [11.997, 7.331, 8.479], [10.243, 2.426, 10.252], [6.967, 11.76, 13.259], [10.194, 10.507, 4.45], [13.833, 4.484, 10.324], [7.062, 4.008, 11.481], [2.68, 1.47, 2.859], [2.707, 1.977, 7.299], [2.083, 3.862, 0.273], [6.912, 8.073, 13.229], [8.759, 13.564, 9.651], [7.325, 8.031, 5.246], [8.65, 5.693, 8.01], [0.298, 13.677, 8.221], [6.639, 11.473, 5.757], [6.63, 1.942, 8.37]], "Te": [[9.468, 0.15, 5.857], [1.517, 2.042, 11.281], [0.327, 13.14, 13.969], [5.999, 2.647, 0.716], [14.101, 0.915, 5.143], [11.412, 13.377, 1.929], [9.216, 0.554, 13.681], [9.65, 9.184, 10.541], [0.092, 6.396, 2.785], [11.295, 5.472, 0.95], [11.812, 11.717, 7.88], [4.148, 13.292, 8.882], [9.452, 2.587, 2.696], [3.817, 8.185, 5.755], [3.873, 4.8, 9.243], [5.512, 4.286, 5.697], [0.436, 7.282, 13.21], [0.556, 9.653, 7.938], [12.412, 9.91, 13.83], [3.174, 9.719, 13.637], [12.55, 1.988, 13.3], [1.905, 11.682, 4.865]]}}, "run_times": ["melt and quench on a learned NEP in LAMMPS, and an anneal on PET-MAD-S 1.6, 6 runs (96 to 104 atoms): 695 to 1,198 s each on 4 vCPUs (AMD EPYC, Intel Xeon).", "r²SCAN+rVV10 relaxation in VASP, 6 runs (96 to 104 atoms): 390 to 3,080 s each on 16 vCPUs (AMD EPYC).", "r²SCAN response to a field in VASP, 4 runs (96 to 104 atoms): 1,992 to 5,161 s each on 16 vCPUs (AMD EPYC, Intel Xeon).", "r²SCAN+rVV10 force constants in VASP, 4 runs (96 to 104 atoms): 519 to 937 s each on 16 vCPUs (AMD EPYC, Intel Xeon).", "r²SCAN+rVV10 elastic constants in VASP, 6 runs (96 to 104 atoms): 610 to 3,364 s each on 16 vCPUs (AMD EPYC, Intel Xeon).", "HSE06 levels in VASP, 4 runs (96 to 104 atoms): 131 to 185 s each on 16 vCPUs (AMD EPYC, Intel Xeon).", "r²SCAN optical spectrum in VASP, 4 runs (96 to 104 atoms): 297 to 1,223 s each on 16 vCPUs (AMD EPYC, Intel Xeon)."]}